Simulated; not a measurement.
{"formula": "Co(BF4)2", "space_group": "C2/c", "property": "effective masses", "method": {"name": "r²SCAN+U+rVV10 without spin–orbit coupling or phonons, as the bare bands' conductivity masses, averaged over each edge's carriers at 300 K", "program": "The DFT code and BoltzTraP2 26.3.1"}, "notes": ["A carrier's mass is the harmonic mean over directions.", "The distance to the next band is the least at one k-point, among the states within 0.1 eV of the edge.", "A density-of-states mass is that of one band with both spins which would hold as many carriers.", "The moments are held in their order, which a real crystal may have lost at 300 K. Another order, even of nearly the same energy, can halve or double a heavy mass.", "Values are capped at 50 mₑ. A heavier mass is only rough, and the interpolation's noise can make it far too light.", "These masses can depend strongly on the U, and with the same U two codes differed by a quarter in one of our tests. Real carriers in such a crystal may hop as small polarons, which are left out.", "Coordinates of k are in the reciprocal axes of the conventional cell.", "The remaining notes are on the crystal's structure and ground state.", "In our tests on five chlorides and bromides, the gap in r²SCAN with a U was up to 1.5 eV too narrow. We have tested no fluoride, whose gap may be several eV too narrow.", "r²SCAN+U+rVV10 can choose the wrong magnetic order, or give one to a crystal that really has none."], "caution": "Some of these results are doubtful; see the notes after them.", "structure": {"cell": {"a": 12.194, "b": 6.356, "c": 8.744, "beta": 132.51}, "sites": [["Co", "4e", 0, 0.0322, 0.25], ["B", "8f", 0.0896, 0.2585, 0.0351], ["F", "8f", 0.0599, 0.2053, 0.6436], ["F", "8f", 0.1064, 0.2345, 0.2125], ["F", "8f", 0.1303, 0.451, 0.0272], ["F", "8f", 0.1713, 0.0948, 0.0366]], "relaxed_in": "r²SCAN+U+rVV10 (U = 2.3 eV on Co)", "starting_structure": "a calculated one from the Alexandria database"}, "values": {"electron_mass_mₑ": "over 50", "electron_masses_by_direction_mₑ": {"at 5° from c": "over 50", "at 5° from the normal to the bc plane": "over 50", "along b": "over 50"}, "electron_density_of_states_mass_mₑ": 31, "effective_density_of_conduction_states_at_300_K_per_cm3": 4.3e+21, "conduction_bottom_at": "Γ", "distance_to_the_next_conduction_band_of_its_spin_eV": 0.0, "distance_to_the_conduction_bottom_of_the_other_spin_eV": 2.16, "hole_mass_mₑ": 41, "hole_masses_by_direction_mₑ": {"along c": 14, "along b": "over 50", "normal to the bc plane": "over 50"}, "hole_density_of_states_mass_mₑ": 19, "effective_density_of_valence_states_at_300_K_per_cm3": 2.1e+21, "valence_top_at": "zone-boundary point k = (1, 0, 0)", "distance_to_the_next_valence_band_of_its_spin_eV": 0.0, "distance_to_the_valence_top_of_the_other_spin_eV": 0.89}, "ground_state": {"method": "r²SCAN+U+rVV10", "program": "dft", "energy_above_hull_meV_per_atom": 11, "magnetic_order": "ferromagnetic", "kind_of_order_is_decided_in_this_method": false}, "notes_on_the_results": {"notes": ["Electrons, whose edge lies at Γ: 340 mₑ at 5° from c, 1100 at 5° from the normal to the bc plane and 2200 along b, with a harmonic mean of 700. Their density-of-states mass, that of one band with both spins which would hold as many carriers as all their valleys do, is 30.7 mₑ. At the edge's own wavevector, the next band of its spin lies 0.03 eV higher. Among the states within 0.1 eV of the edge, that vertical distance falls to zero. The other spin's edge lies about 2.16 eV higher.", "The valence band comes within 0.02 eV of its top at Γ too.", "Holes, whose edge lies at the zone-boundary point k = (1, 0, 0): 13.8 mₑ along c, 850 along b and 2900 normal to the bc plane, with a harmonic mean of 40.6. Their band comes within 0.02 eV of that edge at Γ, where the gap counts as direct. Their density-of-states mass, that of one band with both spins which would hold as many carriers as all their valleys do, is 19.4 mₑ. At the edge's own wavevector, the next band of its spin lies 0.09 eV lower. Among the states within 0.1 eV of the edge, that vertical distance falls to zero. The other spin's edge lies about 0.89 eV lower.", "The interpolation failed our checks on a uniform k-mesh of 245 points, so these masses are from one of 648, with any finer points near the band edges.", "The remaining notes are on the crystal's structure and ground state.", "Started from a learned potential's guess instead, DFT relaxes the crystal into another form, with space group C2/c and 10.73 Å³ per atom, which is 33 meV per atom lower, and which the energy above the hull doesn't count.", "The magnetic order is undecided, since the lowest states are too close to rank with confidence.", "The gap depends on the order: in r²SCAN+U+rVV10 and on the same k-points, another state, with opposed spins and no net moment, has a gap that is 0.06 eV wider."], "on_the_method": {"known_error": "We have no test on magnets or on bands as narrow as its electrons' and holes', whose masses depend strongly on the functional and the U, and whose real carriers often hop as small polarons."}}, "run_times": {"this_property": ["r²SCAN+U+rVV10 single point with band energies, 8 runs (22 atoms, 144 k-points, spin-polarised): from 16 s (bands at 36 k-points) to 48 s (bands at 268 k-points) on 16 vCPUs (AMD EPYC), summing to 5.0 min.", "BoltzTraP2, band interpolation and Boltzmann transport, 2 runs (22 atoms, 6 bands): 4 s (72 irreducible k-points) and 6 s (413 irreducible k-points) on 4 vCPUs (AMD EPYC).", "Together these used 80 vCPU-minutes."]}}